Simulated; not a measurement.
{"formula": "Pt8Al", "space_group": "I4/mmm", "property": "optical response and colour of a metal", "method": {"name": "r²SCAN", "program": "dft", "known_error": "In our tests on 21 metals, its reflectance near 633 nm missed the measured one by 4 percentage points in the median, but by 19 to 28 in copper, TiN and AuAl₂, and in an earlier test by 38 in VN."}, "notes": ["The spectrum is that of independent particles, without local fields or spin–orbit coupling. The free electrons' damping isn't calculated, but taken as 0.1 eV. The transitions between bands are smeared by 0.1 eV, and their lifetimes, which would smooth peaks and dips, are left out.", "A reflectance is a flat surface's at normal incidence, and the colour is that of its mirror reflection in daylight. They and ε are means over polarisations. The film is free-standing and has that mean ε, and the sunlight is AM1.5G. The sphere is far smaller than the wavelength, and a value for a range is a mean over photon energy.", "The lowest plasmon is taken as the first energy at which ε₁ rises through zero with an ε₂ under 2, or under 5 if that zero is sharp."], "structure": {"cell": {"a": 8.32, "c": 3.908}, "sites": [["Pt", "8h", 0.3378, 0.3378, 0], ["Pt", "8i", 0.3287, 0, 0], ["Al", "2a", 0, 0, 0]], "relaxed_in": "r²SCAN", "starting_structure": "a calculated one from the Open Quantum Materials Database"}, "values": {"unscreened_plasma_energy_of_free_electrons_eV": 6.39, "least_unscreened_plasma_energy_over_polarisations_eV": 6.15, "polarisation_of_plasmon_and_onset": "along c", "lowest_plasmon_eV": null, "interband_onset_eV": null, "reflectance_percent": {"450 nm": 63, "550 nm": 69, "633 nm": 70, "650 nm": 71}, "permittivity_at_633_nm": {"ε1": -15, "ε2": 22}, "interband_ε2": {"0.5 eV": 113, "0.75 eV": 68, "1 eV": 46, "1.25 eV": 36, "1.5 eV": 26, "2 eV": 21, "3 eV": 12, "5 eV": 5.4}, "plasmonic_quality_−ε1/ε2_at_633_nm": 0.68, "colour_CIELAB": {"L*": 86, "a*": -1, "b*": 5, "C*": 5}, "sunlight_absorbed_by_an_opaque_piece_percent": 26, "daylight_through_a_10_nm_film_percent": 20, "width_of_hyperbolic_range_eV": 0.0, "absorption_of_a_small_sphere_in_water_um2_per_um3": {"400 to 700 nm": 14, "700 to 1350 nm": 2.9}, "mean_interband_ε2_from_800_to_2500_nm": 53}, "ground_state": {"method": "r²SCAN", "program": "dft", "energy_above_hull_meV_per_atom": 0, "magnetic_order": "none"}, "notes_on_the_results": {"notes": ["The free electrons' plasma energy is 6.39 eV (6.2 across c and 6.8 along c). The plasmon is given for light polarised along c, where the crystal conducts best. That polarisation's ε₁ first rises through zero at 6.02 eV, but with an ε₂ of 4.4 that is too damped to count as a plasmon. With such a loss a zero counts only if its width is under a fifth of its energy, and this one's width is 3.20 eV. That polarisation has no plasmon up to 24 eV.", "For light polarised along c, the ε₂ of the transitions between bands is already over 1 at 0.3 eV, the lowest energy that is looked at, so no onset is given.", "At 633 nm, depending on the polarisation, it reflects 69% across c and 74% along c, a contrast of 5 points.", "The absorption of a small sphere of it in water has no strong, clear peak between 0.5 and 5 eV, but rises to 91 μm² per μm³ by 5 eV. The sphere's plasmon needs ε₁ near −3.5 and a small ε₂."]}, "run_times": {"this_property": ["r²SCAN single point with independent-particle optics (9 atoms, 648 k-points, 82 empty bands): 26 min on 4 vCPUs (AMD EPYC)."]}}